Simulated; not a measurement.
{"formula": "SrCa4O5", "space_group": "C2/m", "property": "orbital make-up of the electronic states", "method": {"name": "r²SCAN, with Löwdin's projections of the states", "program": "our DFT code", "known_error": "In our tests on 61 crystals, our DFT code and VASP agreed within 0.05 eV on a centre and 1 point on a share nine times in ten, but another choice of orbitals often changes a share by 10 to 60% of itself, and typically moves a centre by 0.1 eV, or by 0.3 for an early metal's d and 0.7 for a metal's p."}, "notes": ["Our DFT code projects the states on free atoms' orbitals, made orthogonal by Löwdin's method, and our own script averages over energy, so counts and shares are approximate.", "A shell's centre is the mean energy of the middle 80% of its filled states, over all its element's atoms, and its marks are the means around their 10% and 90% points. Its count includes its share of the bonds, so a formally empty shell has one too.", "What a shell has below the lowest energy that is counted, as in the 2s bands of N, O and F, is left out, so its count can be short.", "Energies are from the valence-band top, and states are counted down to −12 eV. A shell may have gaps between its marks, so its centre is a mean and needn't be a level. Weight in a distant band can pull a mark far out, and the centre too.", "The shares of the highest filled and the lowest empty state are means over any states that are degenerate with them. Those within 0.3 eV can differ, since a flatter band nearby can outweigh that state.", "The rest of the states lies in shells that aren't named, such as most elements' outer s, or in no orbital, as between the atoms. Most metals' empty p shells aren't projected on, so their neighbours' counts and shares take in part of that weight.", "The empty d shells of Sr and Ca are projected on for the shares, and not for the counts.", "The d shells of Sr and Ca are wide enough to take in part of the neighbours' states, so their weight in the filled states can be too high.", "The remaining notes are on the crystal's structure and ground state.", "The gap in r²SCAN is typically 20 to 30% too narrow, by our tests."], "structure": {"cell": {"a": 11.429, "b": 3.44, "c": 8.452, "beta": 119.49}, "sites": [["Sr", "2a", 0, 0, 0], ["Ca", "4i", 0.1979, 0, 0.7962], ["Ca", "4i", 0.399, 0, 0.5952], ["O", "2c", 0, 0, 0.5], ["O", "4i", 0.2039, 0, 0.3082], ["O", "4i", 0.3951, 0, 0.1074]], "relaxed_in": "r²SCAN", "starting_structure": "a calculated one from the Alexandria database"}, "values": {"filled_shells": {"O 2p": {"electrons_per_atom": 5.4, "centre_eV": -1.0, "lower_mark_eV": -1.8, "upper_mark_eV": -0.4}}, "shares_within_0.3_eV_of_the_valence_band_top_percent": {"O 2p": 94, "Ca 3d": 3, "Sr 4d": 1, "the rest": 2}, "shares_within_0.3_eV_of_the_conduction_band_bottom_percent": {"Ca 3d": 73, "Sr 4d": 25, "O 2p": 1, "the rest": 1}, "shares_of_the_highest_filled_state_percent": {"O 2p": 98, "the rest": 2}, "shares_of_the_lowest_empty_state_percent": {"Ca 3d": 72, "Sr 4d": 27, "the rest": 1}}, "ground_state": {"method": "r²SCAN", "program": "our DFT code", "energy_above_hull_meV_per_atom": 20, "magnetic_order": "none"}, "run_times": {"this_property": ["Our DFT code, r²SCAN single point with density of states, 2 runs (10 atoms, 8×8×8 k-mesh, 18×18×18 k-mesh for the density of states): 48 to 60 s each on 16 vCPUs (AMD EPYC).", "Of these, the runs added for the analysis of the shells (methods run: r²SCAN) used 13 vCPU-minutes.", "Of these, the runs added for the analysis of the band edges (methods run: r²SCAN) used 16 vCPU-minutes.", "A calculation may also rest on runs that weren't added for it."]}}